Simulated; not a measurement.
{"formula": "Cs2Se2S", "space_group": "Cmc2_1", "property": "refractive index and optical absorption", "method": {"name": "r²SCAN+rVV10 by independent particles, moved to HSE06's gap, without excitons, local fields, phonons or spin–orbit coupling", "program": "dft", "known_error": "In our tests on 54 crystals with direct gaps over 1.2 eV, it missed the refractive index measured below the gap by 3% on average, while Abbe numbers were about a quarter too high, and absorption near the edge was often only half the measured."}, "notes": ["Local fields, which are strong in a molecule or a molecular ion, would lower the index most along its bonds, and can halve the birefringence.", "The onsets share the error of HSE06's gap. In our tests on 150 semiconductors to which it gave 1 to 4 eV, HSE06 missed the measured gap by 0.3 eV on average, and was up to about 1 eV too narrow in ionic ones.", "Coordinates of k are in the reciprocal axes of the conventional cell.", "The remaining notes are on the crystal's structure and ground state.", "The gap in r²SCAN+rVV10 is typically 20 to 30% too narrow, by our tests."], "caution": "Some of these results are doubtful; see the notes after them.", "structure": {"cell": {"a": 7.807, "b": 11.715, "c": 8.003}, "sites": [["Cs", "4a", 0, 0.0878, 0], ["Cs", "4a", 0, 0.3993, 0.2548], ["Se", "8b", 0.233, 0.3419, 0.8638], ["S", "4a", 0, 0.3055, 0.7079]], "relaxed_in": "r²SCAN+rVV10", "starting_structure": "a calculated one, made by putting other elements into a structure from the Materials Project or the Crystallography Open Database and relaxing it with the learned potential PET-OMat"}, "values": {"refractive_index_at_long_wavelengths": 2.08, "electronic_permittivity": 4.32, "refractive_index_at_589_nm": 2.31, "refractive_index_at_589_nm_by_polarisation": {"along a": 2.56, "along b": 2.04, "along c": 2.29}, "birefringence_at_long_wavelengths": 0.375, "birefringence_at_589_nm": 0.513, "abbe_number": null, "onset_of_direct_absorption_at_1_per_μm_eV": 2.19, "onset_above_band_gap_eV": 0.26, "onset_of_direct_absorption_at_10_per_μm_eV": 2.89, "direct_absorption_at_589_nm_per_μm": 0.21, "efficiency_of_an_ideal_solar_cell_0.5_μm_thick_by_direct_absorption_percent": 16.5}, "ground_state": {"method": "r²SCAN+rVV10", "program": "dft", "energy_above_hull_meV_per_atom": 32, "magnetic_order": "none"}, "notes_on_the_results": {"notes": ["Every transition is moved up by 0.73 eV, which makes the least direct gap 2.10 eV, as in HSE06. The band gap in HSE06 is 1.93 eV, and without phonons nothing is absorbed between the two.", "The transition across r²SCAN+rVV10's least direct gap, at the zone-boundary point k = (0, 1, 0), is weak: its Kane energy 2|p|²/m is 0.11 eV, as a mean over polarisations (0.00 along a, 0.00 along b and 0.32 along c). The first transition at that point whose mean Kane energy is 1 eV or more lies 1.90 eV higher.", "Some polarisation reaches 1 per μm at 2.12 eV, and at 2.33 eV all of them do, a spread of 0.21 eV. By axis, it is first reached at 2.33 eV along a, 2.23 eV along b and 2.12 eV along c.", "Up to 9 eV, the mean ε₂, smoothed by 0.1 eV, has 5 peaks, of which the lowest in energy and the most prominent are 1.8 at 3.1 eV, 2.6 at 4.1 eV, 2.8 at 4.9 eV and 5.6 at 6.9 eV.", "Light of 589 nm lies above the direct gap, so the index there is the real part of a complex one, which we haven't tested and which can change fast with the wavelength. The mean index rises by 0.1542 from 656 to 486 nm, for an Abbe number of 8.5, which doesn't count, since the crystal absorbs at or near those wavelengths.", "Sunlight (AM1.5G) offers 16.2 mA/cm² above the band gap of 1.93 eV, of which a film 500 nm thick on a mirror, with no reflection at its front, absorbs 11.1 by direct transitions. With only the radiative loss of a perfect absorber with that gap, a film's efficiency would be 16.5%."]}, "run_times": {"this_property": ["HSE06 single point with band energies (10 atoms, 48 k-points, bands at 5 k-points): 66 s on 16 vCPUs (Intel Xeon).", "r²SCAN+rVV10 single point with independent-particle optics (10 atoms, 48 k-points, 119 bands, k·p interpolation between the k-points): 1.7 min on 4 vCPUs (Intel Xeon).", "r²SCAN+rVV10 single point with independent-particle optics (10 atoms, 48 k-points, 1 k-point for the optics, 18 empty bands): 56 s on 4 vCPUs (Intel Xeon).", "Together these used 28 vCPU-minutes."]}}